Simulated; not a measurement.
{"formula": "Tl3BS3", "space_group": "P2_1/m", "property": "orbital make-up of the electronic states", "method": {"name": "r²SCAN, with Löwdin's projections of the states", "program": "our DFT code", "known_error": "In our tests on 61 crystals, our DFT code and VASP agreed within 0.05 eV on a centre and 1 point on a share nine times in ten, but another choice of orbitals often changes a share by 10 to 60% of itself, and typically moves a centre by 0.1 eV, or by 0.3 for an early metal's d and 0.7 for a metal's p."}, "notes": ["Our DFT code projects the states on free atoms' orbitals, made orthogonal by Löwdin's method, and our own script averages over energy, so counts and shares are approximate.", "A shell's centre is the mean energy of the middle 80% of its filled states, over all its element's atoms, and its marks are the means around their 10% and 90% points. Its count includes its share of the bonds, so a formally empty shell has one too.", "Energies are from the valence-band top, and states are counted down to −17 eV. A shell may have gaps between its marks, so its centre is a mean and needn't be a level. Weight in a distant band can pull a mark far out, and the centre too.", "The shares of the highest filled and the lowest empty state are means over any states that are degenerate with them. Those within 0.3 eV can differ, since a flatter band nearby can outweigh that state.", "The rest of the states lies in shells that aren't named, such as most elements' outer s, or in no orbital, as between the atoms.", "These states are calculated without spin–orbit coupling, which would split Tl 6p.", "The remaining notes are on the crystal's structure and ground state.", "The gap in r²SCAN is typically 20 to 30% too narrow, by our tests.", "With spin–orbit coupling a gap in r²SCAN is usually too narrow, so it needn't be nearer the real one than the gap without."], "structure": {"cell": {"a": 5.581, "b": 9.807, "c": 6.716, "beta": 97.71}, "sites": [["Tl", "2e", 0.1675, 0.25, 0.0168], ["Tl", "4f", 0.2772, 0.5517, 0.6728], ["B", "2e", 0.6102, 0.25, 0.7393], ["S", "2e", 0.3252, 0.25, 0.5713], ["S", "4f", 0.2497, 0.5881, 0.178]], "relaxed_in": "r²SCAN", "starting_structure": "a measured one from the Crystallography Open Database"}, "values": {"filled_shells": {"Tl 6s": {"electrons_per_atom": 1.8, "centre_eV": -4.43, "lower_mark_eV": -6.2, "upper_mark_eV": -1.1}, "Tl 6p": {"electrons_per_atom": 0.9, "centre_eV": null, "lower_mark_eV": null, "upper_mark_eV": -0.9}, "B 2p": {"electrons_per_atom": 2.3, "centre_eV": null, "lower_mark_eV": null, "upper_mark_eV": -2.6}, "S 3p": {"electrons_per_atom": 4.5, "centre_eV": -2.42, "lower_mark_eV": -5.8, "upper_mark_eV": -0.7}}, "shares_within_0.3_eV_of_the_valence_band_top_percent": {"S 3p": 71, "Tl 6s": 22, "Tl 6p": 6, "the rest": 1}, "shares_within_0.3_eV_of_the_conduction_band_bottom_percent": {"Tl 6p": 71, "S 3p": 7, "B 2p": 7, "Tl 6s": 2, "the rest": 12}, "shares_of_the_highest_filled_state_percent": {"S 3p": 70, "Tl 6s": 26, "Tl 6p": 3, "the rest": 1}, "shares_of_the_lowest_empty_state_percent": {"Tl 6p": 71, "B 2p": 9, "S 3p": 6, "Tl 6s": 1, "the rest": 14}}, "ground_state": {"method": "r²SCAN", "program": "our DFT code", "energy_above_hull_meV_per_atom": 0, "magnetic_order": "none"}, "notes_on_the_results": {"notes": ["Part of Tl 6p lies far down, among the s bands, which pull its lower mark down to −12.4 eV, and can pull its centre too, which comes out at −3.82 eV, so neither is given as a value.", "Part of B 2p lies far down, among the s bands, which pull its lower mark down to −12.6 eV, and can pull its centre too, which comes out at −6.56 eV, so neither is given as a value."]}, "run_times": {"this_property": ["Our DFT code, r²SCAN single point with density of states (14 atoms, 60 k-points, 540-point k-mesh for the density of states): 32 s on 16 vCPUs (AMD EPYC)."]}}